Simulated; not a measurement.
{"title": "Diffusion of Y through Mo, by vacancies", "series": ["Guests in Mo, on the host's site", "Y in elemental metals, on the host's site"], "method": "Plane-wave PAW DFT in our DFT code, in a neutral periodic cell of the ideal crystal, of fixed size, at 0 K, with no zero-point energy or spin–orbit coupling. The learned potential PET-OMat-S 1.0 proposed starting structures, and gives none of the values. r²SCAN relaxed them with quicker settings: a 2×2×2 k-mesh, a smearing of 0.2 eV, coarser grids, larger cores for a host's late metals, and plane waves that fade out around 390 eV. r²SCAN's energies are single points at those structures, on a 5×5×5 mesh (interpolated from a coarser one) with that cutoff at 450 eV and a search for lower electronic and magnetic states, and are extrapolated from a smearing of 0.1 eV to none. PBEsol, RPBE and optB86b-vdW gave single points on the coarse mesh, with spin only where r²SCAN has moments and with those structures stretched to each one's own lattice, and take r²SCAN's correction for the mesh.", "search": "The potential found 3 forms and tried 23 paths between them. r²SCAN then made 4 relaxations, screened the saddles that could matter by single points, and made 2 climbing-image elastic bands, from bent starts. No saddle's vibrations were calculated. The search allows one vacancy, within 5.0 Å of the guest, and at most one host atom on a wrong site, so it leaves out clusters of vacancies. This is diffusion through the perfect lattice, while in a real film grain boundaries are often much faster.", "definitions": "The migration barrier is the highest saddle of the lowest path found on which the guest can travel without end, over the defect's lowest form. The pair has to travel as a whole, so the vacancy must also get round the guest, or leave it and come back. A binding energy is positive where the two attract. The activation energies are the highest saddle over the lone guest on its site, with and without the cost of making the vacancy, and hold at low temperature while few guests are paired. But where a vacancy costs less than the binding energy, most guests on these sites are paired in equilibrium, so the one with equilibrium vacancies counts from the pair, and equals the migration barrier. Clusters aren't allowed for. A guest that prefers another sort of site has to pay that difference too. A removed host atom joins the host. A relaxation volume is by how much the defect would swell a free crystal, and directions are on the conventional cell's three axes.", "known_errors": "Against measurements, the main method's activation energies were 7% off on average (0.23 eV, and at worst 32% too low, for Pt in Pt) for self-diffusion in 9 metals, and 6% off on average (0.22 eV, and at worst 17% too high, for Al in Zr) for 14 solutes in Ni, W, Ti and Zr. Differences between guests in one host were off by 0.28 eV, which is 74% of their mean size, and 10 of the 11 over 0.3 eV had the right sign. That misses our mark for the differences. The barrier wasn't checked apart from the other terms. In tests, a final mesh 1.6 times as dense moved 9 barriers by 0.01 eV on average (0.4% of their size, and 0.03 eV at most), and 21 vacancies' formation energies by 0.03 eV on average (1.4% of their size, and 0.13 eV at most). Cells of twice the size moved 14 barriers by 0.09 eV on average (3.0% of their size, and 0.39 eV at most), and 12 vacancies' formation energies by 0.07 eV on average (2.3% of their size, and 0.29 eV at most). VASP in our DFT code's place moved 7 barriers by 0.01 eV on average (0.3% of their size, and 0.02 eV at most), and 4 vacancies' formation energies by 0.01 eV on average (0.3% of their size, and 0.02 eV at most). The search can miss a lower path or form. Of 53 routes that a test searched again, twice as hard and with other potentials, 4 ended with a saddle or a resting form over 0.1 eV lower, and 2 with one that much higher, by up to 23% of the barrier. Binding energies are less sure in proportion. The denser mesh moved 7 of them by 0.03 eV on average (9% of their size, and 0.06 eV at most), and the larger cells moved 10 by 0.04 eV (10%, and 0.14 eV at most).", "host": {"name": "Mo", "structure": "body-centred cubic", "space_group": "Im-3m (229)", "r²SCAN lattice constants, Å": [3.151, 3.151, 3.151], "r²SCAN bulk modulus, GPa": 273, "supercell": "108 sites, at least 13.37 Å from their images"}, "values": {"migration barrier, eV": {"r²SCAN": 1.71, "PBEsol": 1.58, "RPBE": 1.54, "optB86b-vdW": 1.52}, "vacancy's formation energy, eV": {"r²SCAN": 3.11, "PBEsol": 2.98, "RPBE": 2.79, "optB86b-vdW": 2.9}, "activation energy with equilibrium vacancies, eV": {"r²SCAN": 4.18, "PBEsol": 4.01, "RPBE": 3.74, "optB86b-vdW": 3.87}, "binding energy of the lowest pair, eV": {"PBEsol": 0.55, "RPBE": 0.6, "optB86b-vdW": 0.54}, "activation energy at a fixed concentration of vacancies, eV": {"r²SCAN": 1.07, "PBEsol": 1.03, "RPBE": 0.95, "optB86b-vdW": 0.98}, "r²SCAN binding energy of a pair 4.46 Å apart, partly with the quicker settings, eV": -0.02, "the path's highest hop that moves the guest": {"in which": "the guest moves 1.87 Å", "its top over the lowest pair, eV": {"r²SCAN": 0.32, "PBEsol": 0.31, "RPBE": 0.3, "optB86b-vdW": 0.31}}, "directions": "That barrier is for travel in all three dimensions."}, "rates": {"about": "Each is log₁₀ of a rate in s⁻¹, as ν exp(−E/kT) with that functional's energy. ν is 3.5 THz, the frequency in a sine-shaped well of the limiting hop's r²SCAN height, length and mass. That leaves out the entropy and the number of equivalent hops, which can add two or more decades, and an error of 0.1 eV is 0.75 decades at 400 °C.", "one pair's passages over the highest saddle": {"100 °C": {"r²SCAN": -10.6, "PBEsol": -8.8, "RPBE": -8.3, "optB86b-vdW": -8.0}, "400 °C": {"r²SCAN": -0.3, "PBEsol": 0.7, "RPBE": 1.0, "optB86b-vdW": 1.2}, "800 °C": {"r²SCAN": 4.5, "PBEsol": 5.1, "RPBE": 5.3, "optB86b-vdW": 5.4}}, "one guest atom's, with equilibrium vacancies": {"100 °C": {"r²SCAN": -43.9, "PBEsol": -41.6, "RPBE": -37.9, "optB86b-vdW": -39.8}, "400 °C": {"r²SCAN": -18.7, "PBEsol": -17.5, "RPBE": -15.4, "optB86b-vdW": -16.5}, "800 °C": {"r²SCAN": -7.1, "PBEsol": -6.3, "RPBE": -5.0, "optB86b-vdW": -5.6}}}, "the lowest form, in r²SCAN": {"form": "The guest is on a site of Mo, 0.43 Å from its centre. Empty site: Mo (2.3 Å from the guest).", "guest's nearest atoms' distances, Å": {"Mo": [2.77, 2.77, 2.77, 2.94, 2.94, 2.94, 3.03, 3.03, 3.03, 3.16, 3.39, 3.39, 3.4]}, "guest's Bader charge, e": 1.32, "guest's Bader volume, Å³": 14.0, "guest's moment, μB": 0.0, "relaxation volume, Å³": 2.1, "atoms around the guest (x y z from it, Å)": "Mo -1.92 -1.41 1.41; Mo 1.41 -1.41 -1.92; Mo 1.41 1.92 1.41; Mo -1.84 -1.37 -1.84; Mo 1.37 1.84 -1.84; Mo -1.84 1.84 1.37; Mo -0.29 -3.00 -0.29; Mo -0.29 0.28 3.00; Mo 3.00 0.28 -0.29; Mo -1.82 1.82 -1.82; Mo -3.38 0.25 -0.24; Mo -0.24 3.38 -0.24; Mo -0.24 0.25 -3.38"}, "the highest saddle, in r²SCAN": {"on a hop in which": "an atom of Mo moves 2.62 Å", "that atom's nearest atoms' distances, Å": {"Mo": [2.6, 2.69, 2.7, 2.72, 2.73, 2.8, 3.12, 3.13], "Y": [3.09]}, "guest's nearest atoms' distances, Å": {"Mo": [2.78, 2.79, 2.79, 2.84, 2.85, 2.85, 2.91, 3.09, 3.12, 3.17, 3.17, 3.24, 3.24, 3.24]}, "guest's Bader charge, e": 1.27, "guest's Bader volume, Å³": 13.1, "guest's moment, μB": 0.0, "relaxation volume, Å³": 2.2, "atoms around the guest (x y z from it, Å)": "Mo -1.71 -1.56 -1.55; Mo 1.55 -1.56 1.70; Mo 1.55 1.70 -1.57; Mo 1.53 1.69 1.69; Mo -1.69 -1.54 1.69; Mo -1.69 1.69 -1.54; Mo -1.68 1.68 1.68; Mo 0.99 -2.07 -2.07; Mo 3.12 0.07 0.07; Mo -0.12 -3.17 0.13; Mo -0.12 0.12 -3.17; Mo -0.08 0.08 3.24; Mo -3.24 0.07 0.07; Mo -0.08 3.24 0.08"}, "path": {"about": "Energies here are r²SCAN's with the quicker settings, over form A, which is the lowest with the final ones. These hops can be repeated without end, and each round advances the guest by 0.91 Å along [1 1 -1] on average.", "forms": {"A": {"energy, eV": 0.0, "form": "The guest is on a site of Mo, 0.43 Å from its centre. Empty site: Mo (2.3 Å from the guest)."}, "B": {"energy, eV": 0.67, "form": "The guest is on a site of Mo, 0.03 Å from its centre. Empty site: Mo (4.4 Å from the guest)."}}, "hops": [{"from": "A", "to": "B", "in which": "an atom of Mo moves 2.62 Å", "top, eV": 1.72}, {"from": "B", "to": "A", "in which": "an atom of Mo moves 2.62 Å", "top, eV": 1.72}, {"from": "A", "to": "A", "in which": "the guest moves 1.87 Å", "top, eV": 0.29}]}, "run_times": ["r²SCAN relaxation of the perfect supercell, in our DFT code (108 atoms): 127 s on 16 vCPUs (AMD EPYC).", "r²SCAN single points at the full cutoff, on the fine mesh with a search for lower electronic states, and on the coarse mesh, in our DFT code, 5 runs (107 to 108 atoms): 865 to 1,035 s each on 16 vCPUs (AMD EPYC).", "single points in PBEsol, RPBE, optB86b-vdW, in our DFT code, 4 runs (107 to 108 atoms): 163 to 768 s each on 8 vCPUs (AMD EPYC).", "relaxations of a reference crystal or molecule in each functional, in our DFT code, 4 runs (1 to 2 atoms): 5 to 14 s each on 8 vCPUs (AMD EPYC).", "a search for forms and paths with the learned potential PET-OMat-S 1.0, which only proposes structures (107 atoms): 187 s on 8 vCPUs (AMD EPYC).", "a stretch of the search for the lowest path, which is many r²SCAN relaxations and elastic bands, in our DFT code (107 atoms): 958 s on 16 vCPUs (AMD EPYC).", "r²SCAN single points at the full cutoff, on the fine mesh with a search for lower electronic states, and on the coarse mesh, in our DFT code (107 atoms): 589 s on 32 vCPUs (AMD EPYC).", "a search for single sites' forms with the learned potential PET-OMat-S 1.0, which only proposes structures, 2 runs (107 to 108 atoms): 55 to 127 s each on 4 vCPUs (AMD EPYC).", "r²SCAN relaxations of one site, in our DFT code, 2 runs (107 to 108 atoms): 97 to 197 s each on 8 vCPUs (AMD EPYC)."]}